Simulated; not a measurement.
{"formula": "FeRh5Pt2", "space_group": "I4/mmm", "property": "orbital make-up of the electronic states", "method": {"name": "r²SCAN, with Löwdin's projections of the states", "program": "our DFT code", "known_error": "In our tests on 61 crystals, our DFT code and VASP agreed within 0.05 eV on a centre and 1 point on a share nine times in ten, but another choice of orbitals often changes a share by 10 to 60% of itself, and typically moves a centre by 0.1 eV, or by 0.3 for an early metal's d and 0.7 for a metal's p."}, "notes": ["Our DFT code projects the states on free atoms' orbitals, made orthogonal by Löwdin's method, and our own script averages over energy, so counts and shares are approximate.", "A shell's centre is the mean energy of the middle 80% of its filled states, over all its element's atoms, and its marks are the means around their 10% and 90% points. Its count includes its share of the bonds, so a formally empty shell has one too.", "Energies are from the Fermi level, and states are counted down to −12 eV. A shell may have gaps between its marks, so its centre is a mean and needn't be a level. Weight in a distant band can pull a mark far out, and the centre too.", "Densities of states are of both spins, and are converged to about 5%, except beside narrow peaks and in dips. Those at the Fermi level are averaged over about 0.1 eV, so beside a steep edge they take in its tail.", "The rest of the states lies in shells that aren't named, such as most elements' outer s, or in no orbital, as between the atoms. Most metals' empty p shells aren't projected on, so their neighbours' counts and shares take in part of that weight.", "These states are calculated without spin–orbit coupling, which would split Pt 5d.", "The remaining notes are on the crystal's structure and ground state.", "r²SCAN puts the magnetic metals Cr, Fe and Co too low in energy beside many of their compounds, so one that has been made can seem unstable, most of all where that element is among its competing phases.", "r²SCAN can give a metal moments that are too large, or that the real one lacks, and can choose the wrong order."], "values": {"filled_shells": {"Fe 3d": {"electrons_per_atom": 6.4, "centre_eV": -3.57, "lower_mark_eV": -5.3, "upper_mark_eV": -1.0}, "Rh 4d": {"electrons_per_atom": 8.2, "centre_eV": -2.81, "lower_mark_eV": -5.4, "upper_mark_eV": -0.6}, "Pt 5d": {"electrons_per_atom": 8.9, "centre_eV": -3.72, "lower_mark_eV": -6.0, "upper_mark_eV": -0.9}}, "states_at_the_fermi_level_per_eV_per_atom": 1.07, "mean_states_per_eV_per_atom_in_ranges_from_the_fermi_level": {"−1.5 to 0 eV": 1.37, "−0.3 to 0 eV": 1.19, "0 to 0.3 eV": 1.03, "0 to 1.5 eV": 0.9}, "shares_at_the_fermi_level_percent": {"Rh 4d": 66, "Pt 5d": 23, "Fe 3d": 4, "the rest": 7}, "states_at_the_fermi_level_per_eV_per_atom_of_its_element": {"Fe 3d": 0.37, "Rh 4d": 1.13, "Pt 5d": 0.99}}, "structure": {"cell": {"a": 3.82, "c": 15.352}, "sites": [["Fe", "2a", 0, 0, 0], ["Rh", "2b", 0, 0, 0.5], ["Rh", "8g", 0, 0.5, 0.1201], ["Pt", "4e", 0, 0, 0.2517]], "relaxed_in": "r²SCAN", "starting_structure": "a calculated one from the Alexandria database"}, "ground_state": {"method": "r²SCAN", "program": "our DFT code", "energy_above_hull_meV_per_atom": 53, "magnetic_order": "antiferromagnetic"}, "notes_on_the_results": {"notes": ["Within 1.5 eV of the Fermi level the density of states, per eV and atom and averaged over about 0.1 eV, is highest (1.57) at −0.55 eV. Within 1.5 eV of the Fermi level it is lowest (0.78) at +1.20 eV."]}, "run_times": {"this_property": ["Our DFT code, r²SCAN single point with density of states (16 atoms, 243 k-points, 1,445-point k-mesh for the density of states, spin-polarised): 42 s on 16 vCPUs (AMD EPYC)."]}}